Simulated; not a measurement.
{"reaction": "BiMe2(NiPr2) → BiMe2 + NiPr2", "what": "Loss of NiPr2 from (diisopropylamido)dimethylbismuth as a radical, in the gas", "ligands": {"Me": "methyl", "NiPr2": "diisopropylamido"}, "about": "Each species is calculated as one uncharged molecule in vacuum, in its lowest form found, whatever its form in a real solid, liquid or vapour. Molecules are chosen to fill series, and some have never been made.", "series": ["Loss of NiPr2 from MMe2(NiPr2) as a radical, in the gas", "Loss of X from BiMe2X as a radical, in the gas", "Loss of NiPr2 from Bi(NiPr2)Z2 as a radical, in the gas"], "method": {"program": "The DFT code, in Gaussian basis sets, with all electrons and scalar relativity (X2C).", "structures": "Shapes, conformers and spins were searched with the learned potential OrbMol-v2. The lowest few of each spin were then relaxed in PBE0-D3(BJ), which also gave the harmonic vibrations. That used x2c-TZVPPall on C and H, and the energies' basis on other atoms.", "energies": "Single points on those structures, each with a search for lower electronic states, in x2c-TZVPPall (quadruple zeta from K on) with added diffuse functions, and with no counterpoise correction. Open shells are unrestricted, and so is a singlet where that lowers it. Each species has the spin that is lowest in ωB97M-V, which is the main method. ωB97M(2) is a double hybrid.", "CCSD(T)": "On restricted Hartree–Fock orbitals, in x2c-TZVPPall, plus MP2's change on going to x2c-QZVPPall with added diffuse functions. Hf to Hg instead have cc-pwCVTZ-PP and cc-pwCVQZ-PP, with core potentials. The valence is correlated, with any shells just under it, and the rest is frozen. It isn't extrapolated to a complete basis.", "thermal_terms": "An ideal gas at 1 bar, of rigid rotors with PBE0-D3(BJ)'s unscaled harmonic vibrations. The entropy of modes under about 100 cm⁻¹ is damped by Grimme's formula. Only one conformer counts, so entropies and free energies of floppy molecules are rough. All the methods share these terms, and the spin–orbit shift.", "charges_and_bond_orders": "Intrinsic charges and spin populations come from the DFT code's own form of intrinsic atomic orbitals, and bond orders are Wiberg–Mayer indices in similar orbitals.", "spin_orbit_coupling": "Its shift is that of self-consistent two-component PBE0, in a triple-zeta basis with spin–orbit core potentials on heavy atoms. A light degenerate radical has its first-order lowering instead, and a free F, Cl or Br atom has its hydride's shift plus that lowering (an atom's from the DFT code's built-in PBE atom)."}, "check_against_measurements": "This reaction counts as unchecked, as the check had too few cases like it. On 36 measured main-group bond enthalpies (nearly all to H, halogens or alkyls, and none of them to Ga or In), ωB97M-V is off by a mean of 10 kJ/mol (3.1%), and passes the marks that were set beforehand.", "check_of_the_search": "Of 139 random reactions that were searched again, with 2.5 times the effort and other random starts, 0 of 263 species and 2 of 32 saddles came out over 4 kJ/mol lower. The largest fall in a barrier was 41 kJ/mol (13%). The reaction enthalpies moved by a mean of 0.1 kJ/mol (0.04%). That leaves out 1 whose repeat hadn't ended.", "products_less_reactants": {"enthalpy_at_298_K_kJ_per_mol": {"ωB97M-V": 171.9, "PBE0-D3(BJ)": 164.4, "r²SCAN-D4": 149.9, "ωB97M(2)": 181.8, "CCSD(T)": 179.1}, "agreement": "The 5 values agree on its sign. They span 32 kJ/mol, or 19% of ωB97M-V's.", "its_parts_kJ_per_mol": {"ωB97M-V electronic energy": 189.9, "spin–orbit shift": -10.0, "PBE0-D3(BJ) zero-point energy": -8.7, "heating to 298 K": 0.6}, "PBE0-D3(BJ)_entropy_at_298_K_J_per_mol_K": 193, "ωB97M-V_Gibbs_energy_at_1_bar_kJ_per_mol": {"298 K": 114, "500 K": 75, "700 K": 36}, "D3(BJ)_dispersion's_part_of_PBE0's_value_kJ_per_mol": 27.9}, "the_broken_bond_in_PBE0-D3(BJ)": {"ligand": "NiPr2", "distances_Å": {"Bi–N": 2.138}, "bond_order": 0.84, "relaxed_force_constant_N_per_m": 211, "ligand's_intrinsic_charge_e": -0.35, "ligand's_Bader_charge_e": -0.49, "electronic_energy_to_part_the_unrelaxed_fragments_kJ_per_mol": 202, "their_relaxation_afterwards_kJ_per_mol": {"the rest": -1, "the ligand": -20}}, "ceilings_on_the_rate": {"method": "A rough ceiling, as no path was searched: the equilibrium constant, times the rate at which the two products would rejoin if every collision of hard spheres 5 Å across did so, and at most kT/h. A barrier to rejoining, a change of spin or the need to line up makes the real rate lower, perhaps by powers of ten. It's the forward rate alone, in the high-pressure limit, so a small molecule at a reactor's pressure can be far slower, and a surface far faster. The rates aren't checked against measurements, and an error of 10 kJ/mol changes one 8-fold at 300 °C. The methods share their entropies, whose error can be tenfold too, and isn't in the spread.", "200 °C": {"log10_of_the_rate_per_s": {"ωB97M-V": 0.9, "PBE0-D3(BJ)": 1.7, "r²SCAN-D4": 3.3, "ωB97M(2)": -0.2, "CCSD(T)": 0.1}, "spread_across_methods_in_powers_of_ten": 3.5, "in_ωB97M-V": {"set_by": "the products' parting", "ΔH_kJ_per_mol": 170, "log10_of_the_prefactor_of_exp(−ΔH/RT)_per_s": 19.6}}, "300 °C": {"log10_of_the_rate_per_s": {"ωB97M-V": 4.1, "PBE0-D3(BJ)": 4.8, "r²SCAN-D4": 6.1, "ωB97M(2)": 3.2, "CCSD(T)": 3.5}, "spread_across_methods_in_powers_of_ten": 2.9, "in_ωB97M-V": {"set_by": "the products' parting", "ΔH_kJ_per_mol": 168, "log10_of_the_prefactor_of_exp(−ΔH/RT)_per_s": 19.5}}, "400 °C": {"log10_of_the_rate_per_s": {"ωB97M-V": 6.4, "PBE0-D3(BJ)": 7.0, "r²SCAN-D4": 8.1, "ωB97M(2)": 5.6, "CCSD(T)": 5.9}, "spread_across_methods_in_powers_of_ten": 2.5, "in_ωB97M-V": {"set_by": "the products' parting", "ΔH_kJ_per_mol": 167, "log10_of_the_prefactor_of_exp(−ΔH/RT)_per_s": 19.4}}}, "species": [{"species": "BiMe2(NiPr2)", "name": "(diisopropylamido)dimethylbismuth", "formula": "C8H20BiN", "spin": "singlet", "starts_relaxed": {"by the learned potential": 32, "by DFT, until clearly higher": 2}, "in_PBE0-D3(BJ)": {"bonds_to_the_centre": [{"ligand": "Me", "count": 1, "distances_Å": {"Bi–C": 2.256}, "bond_order": 0.92, "relaxed_force_constant_N_per_m": 174, "ligand's_intrinsic_charge_e": -0.26}, {"ligand": "Me", "count": 1, "distances_Å": {"Bi–C": 2.245}, "bond_order": 0.93, "relaxed_force_constant_N_per_m": 182, "ligand's_intrinsic_charge_e": -0.25}, {"ligand": "NiPr2", "count": 1, "distances_Å": {"Bi–N": 2.138}, "bond_order": 0.84, "relaxed_force_constant_N_per_m": 211, "ligand's_intrinsic_charge_e": -0.35}], "angles_degrees": {"C–Bi–C": [92], "C–Bi–N": [94, 98]}, "centre's_charge_e": {"intrinsic": 0.85, "Bader": 1.15}, "dipole_moment_D": 0.52, "highest_filled_level_eV": -5.55, "orbital_gap_eV": 5.29, "zero_point_energy_kJ_per_mol": 697.4, "entropy_at_298_K_J_per_mol_K": 530, "strongest_harmonic_infrared_bands_[cm⁻¹,km/mol]": [[1230, 108], [3039, 56], [3106, 74], [3116, 72], [3132, 71]], "atoms_Å": "Bi 0.000 0.000 0.000; C -1.970 -0.880 0.660; H -2.215 -0.528 1.662; H -2.742 -0.555 -0.037; H -1.908 -1.967 0.653; C -0.630 2.076 0.578; H -1.326 2.454 -0.172; H -1.120 2.061 1.551; H 0.251 2.713 0.616; C 1.290 0.674 4.054; C 0.432 -0.147 3.094; C -0.028 -1.445 3.757; N 1.091 -0.318 1.812; C 2.243 -1.202 1.764; C 3.375 -0.575 0.961; C 1.939 -2.607 1.243; H 0.756 0.866 4.988; H 1.555 1.628 3.598; H 2.215 0.151 4.308; H -0.468 0.446 2.903; H 0.822 -2.079 4.023; H -0.577 -1.233 4.678; H -0.681 -2.013 3.093; H 2.604 -1.311 2.794; H 3.638 0.400 1.372; H 4.264 -1.211 0.961; H 3.075 -0.431 -0.082; H 1.133 -3.073 1.809; H 1.636 -2.568 0.192; H 2.820 -3.252 1.302"}}, {"species": "BiMe2", "name": "dimethylbismuth", "formula": "C2H6Bi", "spin": "doublet", "⟨S²⟩_in_ωB97M-V": 0.753, "starts_relaxed": {"by the learned potential": 16, "by DFT, until clearly higher": 1}, "in_PBE0-D3(BJ)": {"bonds_to_the_centre": [{"ligand": "Me", "count": 2, "distances_Å": {"Bi–C": 2.253}, "bond_order": 0.97, "relaxed_force_constant_N_per_m": 180, "ligand's_intrinsic_charge_e": -0.23}], "angles_degrees": {"C–Bi–C": [92]}, "centre's_charge_e": {"intrinsic": 0.46, "Bader": 0.62}, "centre's_intrinsic_spin_population": 1.03, "dipole_moment_D": 0.12, "highest_filled_level_eV": -5.34, "orbital_gap_eV": 3.03, "zero_point_energy_kJ_per_mol": 186.1, "entropy_at_298_K_J_per_mol_K": 333, "strongest_harmonic_infrared_bands_[cm⁻¹,km/mol]": [[478, 44], [803, 18], [1453, 11], [3060, 27], [3169, 14]], "atoms_Å": "Bi 0.000 0.000 0.000; C 0.480 -0.952 -1.985; H -0.381 -0.852 -2.646; H 0.712 -2.006 -1.841; H 1.336 -0.442 -2.425; C -0.292 2.024 -0.948; H -1.078 1.960 -1.699; H 0.639 2.332 -1.423; H -0.571 2.747 -0.183"}}, {"species": "NiPr2", "name": "diisopropylaminyl radical", "formula": "C6H14N", "smiles": "CC(C)[N]C(C)C", "spin": "doublet", "⟨S²⟩_in_ωB97M-V": 0.754}], "run_times": ["search over shapes, conformers and spins, with the learned potential OrbMol-v2, 3 runs (9 to 30 atoms): 22 to 336 s each on 4 vCPUs (AMD EPYC).", "PBE0-D3(BJ) relaxations and vibrations, in the DFT code (30 atoms): 405 s on 16 vCPUs (AMD EPYC).", "single points in four functionals, with PBE0's charges and bond orders, in the DFT code (30 atoms): 209 s on 16 vCPUs (AMD EPYC).", "PBE0-D3(BJ) relaxations and vibrations, in the DFT code (9 atoms): 160 s on 4 vCPUs (AMD EPYC).", "single points in four functionals, with PBE0's charges and bond orders, in the DFT code (9 atoms): 63 s on 4 vCPUs (AMD EPYC).", "PBE0-D3(BJ) relaxations and vibrations, in the DFT code (21 atoms): 71 s on 8 vCPUs (AMD EPYC).", "single points in four functionals, with PBE0's charges and bond orders, in the DFT code (21 atoms): 65 s on 8 vCPUs (AMD EPYC).", "PBE0 single points without and with spin–orbit coupling, in the DFT code, 2 runs (21 to 30 atoms): 20 to 93 s each on 8 vCPUs (AMD EPYC).", "CCSD(T) in a triple-zeta basis, and MP2 in a quadruple-zeta one, in the DFT code (30 atoms): 45 s on one H200.", "PBE0 single points without and with spin–orbit coupling, in the DFT code (9 atoms): 11 s on 4 vCPUs (AMD EPYC).", "CCSD(T) in a triple-zeta basis, and MP2 in a quadruple-zeta one, in the DFT code (9 atoms): 61 s on 16 vCPUs (AMD EPYC).", "CCSD(T) in a triple-zeta basis, and MP2 in a quadruple-zeta one, in the DFT code, in which at least one calculation stopped for want of memory (21 atoms): 104 s on 16 vCPUs (AMD EPYC).", "CCSD(T) in a triple-zeta basis, and MP2 in a quadruple-zeta one, in the DFT code (21 atoms): 586 s on 32 vCPUs (AMD EPYC).", "PBE0-D3(BJ) single points of the two unrelaxed fragments, in the DFT code (21 atoms): 7 s on 8 vCPUs (AMD EPYC)."]}